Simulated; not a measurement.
{"formula": "HSeF", "space_group": "P1", "property": "electric field gradients and quadrupole couplings", "method": {"name": "r²SCAN+rVV10", "program": "dft", "known_error": "These runs use's own PAW data, which differ from the ground state's."}, "notes": ["The gradients are for atoms at rest. Vzz is the tensor's principal value of largest size. A coupling is the size of eQVzz/h, for the isotope's tabulated quadrupole moment Q (Stone, IAEA, INDC(NDS)-0833, 2021). A site's number counts its element's sites in the structure's order.", "Our tests had no ²H."], "caution": "The crystal's structure or ground state is in some doubt; see the notes after the results.", "structure": {"cell": {"a": 3.601, "b": 3.794, "c": 6.701, "alpha": 86.86, "beta": 85.28, "gamma": 88.9}, "sites": [["H", "1a", 0, 0, 0], ["H", "1a", 0.079, 0.4984, 0.0044], ["Se", "1a", 0.268, 0.1743, 0.4484], ["Se", "1a", 0.8141, 0.7503, 0.5562], ["F", "1a", 0.2353, 0.7072, 0.0129], ["F", "1a", 0.8434, 0.216, 0.9916]], "relaxed_in": "r²SCAN+rVV10", "starting_structure": "a calculated one from the Alexandria database"}, "values": {"sites": {"H1": {"Vzz_1e21_V_per_m2": 2.25, "asymmetry": 0.08, "Vzz_axis": "towards a neighbouring F", "isotope": "2H", "quadrupole_coupling_size_MHz": 0.155, "highest_NQR_line_MHz": 0.12}, "H2": {"Vzz_1e21_V_per_m2": 2.25, "asymmetry": 0.08, "Vzz_axis": "towards a neighbouring F", "isotope": "2H", "quadrupole_coupling_size_MHz": 0.155, "highest_NQR_line_MHz": 0.12}, "Se1": {"Vzz_1e21_V_per_m2": -53.5, "asymmetry": 0.18}, "Se2": {"Vzz_1e21_V_per_m2": -53.5, "asymmetry": 0.18}, "F1": {"Vzz_1e21_V_per_m2": 16.6, "asymmetry": 0.46}, "F2": {"Vzz_1e21_V_per_m2": 16.5, "asymmetry": 0.47}}}, "ground_state": {"method": "r²SCAN+rVV10", "program": "dft", "energy_above_hull_meV_per_atom": 88, "magnetic_order": "none"}, "notes_on_the_results": {"notes": ["At Se1, Se2, F1 and F2, a coarser mesh of k-points may change the gradient by up to a quarter, or by 0.04 × 10²¹ V/m² where it is small.", "The remaining notes are on the crystal's structure and ground state.", "The ground state's bands, in r²SCAN+rVV10, touch or overlap only slightly, and that functional can close a real gap."]}, "run_times": {"this_property": ["r²SCAN+rVV10 single point with electric field gradients (6 atoms, 4,488 k-points): 70 s on 16 vCPUs (Intel Xeon).", "r²SCAN+rVV10 single point with electric field gradients on a coarser k-mesh as a check (6 atoms, 2,160 k-points): 2.9 min on 4 vCPUs (Intel Xeon).", "Together these used 30 vCPU-minutes."]}}